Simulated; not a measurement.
{"formula": "SnGeS3", "space_group": "P2_1/c", "property": "point defect", "of": {"defect": "interstitial S"}, "method": {"name": "r²SCAN+rVV10 supercell at one k-point, searched from several starting structures in PBEsol, corrected for its size, and set against HSE06's band edges", "program": "VASP 6.6.1, with our DFT code for the band edges and the permittivity, and pydefect 0.10.1 for the correction"}, "notes": ["Charges from +2 to −2 were calculated, in a supercell of 60 atoms whose images lie 10.1 Å apart. There, at one mean-value k-point, away from Γ, VASP relaxed 16 defect structures with PBEsol, and then, with r²SCAN+rVV10, the best at each charge that the defect held. A relaxation stops, often at its first step in the second functional, once it is predicted to gain under 4 meV more in the first or 8 meV in the second, and that gain is counted. One that runs out of steps may have up to 50 meV left. The size correction (after Kumagai and Oba) uses a static permittivity of 9 to 57 by axis.", "Only its likeliest places were calculated, so a lower one may have been missed. Only the nearest neighbours are listed, so longer bonds may be left out.", "The remaining notes are on the crystal's structure and ground state.", "The gap in r²SCAN+rVV10 is typically 20 to 30% too narrow, by our tests."], "caution": "Some of these results are doubtful; see the notes after them.", "structure": {"cell": {"a": 7.312, "b": 10.14, "c": 6.849, "beta": 105.2}, "sites": [["Sn", "4e", 0.1234, 0.0802, 0.2743], ["Ge", "4e", 0.3177, 0.7093, 0.4966], ["S", "4e", 0.0529, 0.6769, 0.9196], ["S", "4e", 0.2225, 0.5054, 0.415], ["S", "4e", 0.4907, 0.2159, 0.6873]], "relaxed_in": "r²SCAN+rVV10", "starting_structure": "a measured one from the Crystallography Open Database"}, "values": {"host_band_gap_eV": 2.17, "stable_charges": null, "transition_levels": [{"charges": "+2/0", "above_valence_band_eV": 0.32, "below_conduction_band_eV": 1.84}, {"charges": "0/-2", "above_valence_band_eV": 0.85, "below_conduction_band_eV": 1.32}], "formation_energy_with_fermi_level_at_valence_band_top_eV": {"+2": 0.78, "+1": 1.27, "0": 1.42, "-2": 3.12}, "formation_energy_with_fermi_level_in_mid_gap_eV": 0.95, "growth_for_these_energies": {"favours_the_defect": "most", "chemical_potentials_from_elements_at_0_K_eV": {"S": -0.49}, "in_equilibrium_with": ["solid GeS₂ from the Materials Project", "solid SnS₂ from the Materials Project"]}, "opposite_growth": {"chemical_potentials_from_elements_at_0_K_eV": {"S": -0.61}, "in_equilibrium_with": ["elemental Ge", "solid SnS from the Materials Project"], "adds_to_formation_energy_eV": 0.12}}, "ground_state": {"method": "r²SCAN+rVV10", "program": "our DFT code", "energy_above_hull_meV_per_atom": 0, "magnetic_order": "none"}, "notes_on_the_results": {"notes": ["Aligned by the mean electrostatic potential, HSE06's valence-band top lies 0.22 eV below r²SCAN+rVV10's, and its conduction-band bottom 0.28 eV above r²SCAN+rVV10's, whose gap is 1.67 eV with the supercell's settings. These values leave out spin–orbit coupling, which hardly changes the ground state's gap. Unless it is said below, a deep level stays put while those edges move, so its depth changes by that edge's shift.", "The level (+2/0) takes more than one electron at once (negative U), and there the charge +1 lies 0.18 eV higher. The level (0/−2) takes more than one electron at once (negative U), and there the charge −1 lies 0.30 eV higher with its hole self-trapped (and its self-interaction taken out).", "At a charge of −2, it has 1 Ge at 2.30 Å and 2 Sn at 2.63 to 2.74 Å, and one S atom has moved 0.9 Å away from it. At a charge of 0, it has 1 S at 2.02 Å. At a charge of +2, it has 1 S at 2.08 Å.", "From its element at 0 K, whatever else that would form, it costs 0.49 eV less.", "The following capture's numbers are only for information, and aren't settled, since one of its two states is never stable. At a charge of −1 the defect can capture an electron from the conduction-band bottom, which frees 1.62 eV. The atoms then move, by 5.0 amu^½ Å in mass-weighted distance, and give 0.58 eV to phonons, so the emission peaks at 1.04 eV. Of that relaxation, 0.22 eV is the correction for the cell's size, mostly for the ions' polarisation beyond it. The motion and its forces are only those within the cell. By the forces that set off that motion, the phonons' mean energy is 26 meV, and so the Huang–Rhys factor is 23. That makes the band 0.29 eV wide at half its height in the cold, and 0.42 eV at 300 K. The two states' parabolas cross 0.47 eV up, which is the classical barrier to capture without light. Any error in HSE06's gap passes into these energies. This capture is at the level (−1/−2), 0.55 eV above the valence-band top and 1.62 eV below the conduction-band bottom. That isn't among the levels above, since the state at a charge of −1 misses being stable by 0.30 eV where it comes nearest. In that state the hole traps itself. 28% of its orbital is on one Sn, with 26% in all on two S and 9% on another Sn, up to 5.4 Å away. The first Sn's 5 bonds to S, of 2.74 to 2.94 Å, shorten by between 0.06 and 0.14 Å. The Sn moves 0.24 Å relative to those neighbours.", "A separate search, for the crystal's doping limits, found this defect lower, with a formation energy at the valence-band top of 4.89 eV at a charge of −3. So which charges are stable isn't settled, nor is any level or energy that this undercuts.", "These numbers aren't settled, and are only for information. The charges that came out stable are +2, 0 and −2.", "With the Fermi level at the valence-band top, the formation energy is 2.57 eV at a charge of −1. By these runs that charge is never stable.", "With the Fermi level less than 0.61 eV below the conduction-band bottom its energy is below zero, so it would form until it had pushed the Fermi level back.", "The remaining notes are on the crystal's structure and ground state.", "Learned potentials relaxed some other structures of this formula and put them higher, and DFT didn't calculate them, so one may still be lower."], "on_the_method": {"known_error": "This sort of defect wasn't checked systematically, but donors' levels deeper than 0.1 eV were 0.4 eV from measured ones on average, and anion vacancies' 0.6 eV; formation energies were 0.5 eV off for Schottky and Frenkel pairs, nearly all in halides, and a like calculation of neutral oxygen vacancies was 0.8 eV off."}}, "run_times": {"this_property": ["Our DFT code, r²SCAN single point (20 atoms, 20 k-points): 8 s on 4 vCPUs (AMD EPYC).", "Our DFT code, r²SCAN single point (20 atoms, 90 k-points): 15 s on 16 vCPUs (AMD EPYC).", "Our DFT code, r²SCAN single point with band energies, 2 runs (20 atoms, 20 k-points): 9 s (bands at 30 k-points) and 16 s (bands at 78 k-points) on 16 vCPUs (AMD EPYC).", "Our DFT code, r²SCAN single point with band energies (20 atoms, 20 k-points, bands at 10 k-points): 10 s on 4 vCPUs (AMD EPYC).", "Our DFT code, HSE06 single point with band energies (20 atoms, 24 k-points, bands at 2 k-points): 2.1 min on 32 vCPUs (AMD EPYC).", "Our DFT code, r²SCAN single point with band energies (20 atoms, 40 k-points, bands at 4 k-points): 20 s on 4 vCPUs (AMD EPYC).", "Our DFT code, r²SCAN DFPT Γ-point phonons, permittivity and Born charges with their ground state (20 atoms, 32 k-points, further k-points of its own for the field's response): 88 s on 16 vCPUs (AMD EPYC).", "Our DFT code, r²SCAN DFPT Γ-point phonons with their ground state (20 atoms, 120 k-points): 2.5 min on 16 vCPUs (AMD EPYC).", "pydefect, finite-size charge corrections, 22 runs: 2 to 9 s each on 4 vCPUs (AMD EPYC), summing to 85 s.", "Its runs, timed or not, include those on the perfect crystal, and any on an element, but not those behind its hull of competing phases."]}}